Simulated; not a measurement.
{"formula": "Mg30TiVO32", "space_group": "P4/mmm", "property": "band gap", "method": {"name": "HSE06, without phonons or spin–orbit coupling", "program": "dft", "known_error": "In our tests on seven magnetic oxides of Ti or V, HSE06's gap was 0.9 to 2.2 eV wider than the measured one."}, "notes": ["Whether the gap is direct is left open, since the calculated cell is nearly 32 copies of a smaller one, whose bands it folds together.", "HSE06 can hold up moments and open a false gap in a compound that is really a metal, as many with one d electron or a mixed valence are.", "The remaining notes are on the crystal's structure and ground state.", "r²SCAN+U can choose the wrong magnetic order, or give one to a crystal that really has none."], "caution": "The crystal's structure or ground state is in some doubt; see the notes after the results.", "structure": {"cell": {"a": 8.44, "c": 8.436}, "sites": [["Mg", "1a", 0, 0, 0], ["Mg", "1b", 0, 0, 0.5], ["Mg", "2e", 0, 0.5, 0.5], ["Mg", "2f", 0, 0.5, 0], ["Mg", "4j", 0.2493, 0.2493, 0], ["Mg", "4k", 0.2494, 0.2494, 0.5], ["Mg", "8s", 0.2498, 0, 0.2499], ["Mg", "8t", 0.2479, 0.5, 0.2506], ["Ti", "1c", 0.5, 0.5, 0], ["V", "1d", 0.5, 0.5, 0.5], ["O", "2g", 0, 0, 0.2503], ["O", "2h", 0.5, 0.5, 0.2506], ["O", "4i", 0, 0.5, 0.2508], ["O", "4l", 0.2488, 0, 0], ["O", "4m", 0.2494, 0, 0.5], ["O", "4n", 0.2417, 0.5, 0], ["O", "4o", 0.2452, 0.5, 0.5], ["O", "8r", 0.2504, 0.2504, 0.2502]], "relaxed_in": "r²SCAN+U (U = 1.4 eV on Ti and 1 eV on V)", "starting_structure": "a calculated one from the Alexandria database"}, "values": {"band_gap_eV": 1.89, "gap_type": null, "least_direct_gap_eV": null, "sizes_of_the_largest_moments_within_atomic_spheres_μB": {"V": 2.19, "Ti": 1.29}}, "ground_state": {"method": "r²SCAN+U", "program": "dft", "energy_above_hull_meV_per_atom": 25, "band_gap_eV": 1.55, "magnetic_order": "ferrimagnetic", "kind_of_order_is_decided_in_this_method": false}, "notes_on_the_results": {"notes": ["The remaining notes are on the crystal's structure and ground state.", "The lowest calculated mixture of competing phases rests on the fitted energy of V, with which that metal's compounds are usually off by 0.1 eV for each of its atoms, and seldom by over 0.3. Alloys and other metal-rich compounds of V are left out in r²SCAN+U, and one of them might lower the mixture.", "The magnetic order is undecided, since the lowest states are too close to rank with confidence."]}, "run_times": {"this_property": ["HSE06 single point with band energies, 2 runs (64 atoms, 8 k-points, bands at 3 k-points, spin-polarised): 44 to 60 s each on 32 vCPUs (AMD EPYC).", "PBEsol+U single point, 2 runs (64 atoms, 4 k-points, spin-polarised): 18 to 19 s each on 4 vCPUs.", "PBEsol+U search for the lowest filling of the orbitals (64 atoms, 4 k-points, spin-polarised, light settings): 2.0 min on 16 vCPUs (Intel Xeon).", "Together these used 90 vCPU-minutes."]}}